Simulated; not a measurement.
{"formula": "Sr3WN3", "space_group": "Cmcm", "property": "band gap", "method": {"name": "HSE06, without phonons or spin–orbit coupling", "program": "dft", "known_error": "In our tests HSE06 left no gap in two magnets that are measured to have one of about 1 eV or more."}, "notes": ["The calculation keeps the crystal's symmetry, so it could miss a gap that needs orbitals or charges to order, or atoms to pair."], "caution": "The crystal's structure or ground state is in some doubt; see the notes after the results.", "values": {"band_gap_eV": 0.0}, "structure": {"cell": {"a": 8.97, "b": 11.03, "c": 5.535}, "sites": [["Sr", "4c", 0, 0.1101, 0.25], ["Sr", "8g", 0.2079, 0.3867, 0.25], ["W", "4c", 0, 0.6983, 0.25], ["N", "4c", 0, 0.8694, 0.25], ["N", "8g", 0.1886, 0.6239, 0.25]], "relaxed_in": "r²SCAN", "starting_structure": "a guess, made by putting other elements into a known structure and scaling its cell"}, "ground_state": {"method": "r²SCAN", "program": "dft", "energy_above_hull_meV_per_atom": 70, "band_gap_eV": 0.0, "band_gap_with_spin_orbit_eV": 0.0, "magnetic_order": "ferromagnetic", "kind_of_order_is_decided_in_this_method": false}, "notes_on_the_results": {"notes": ["It isn't counted as a half-metal in HSE06: the minority spin has a gap of 2.32 eV, but the Fermi level lies at or beyond its upper edge.", "The remaining notes are on the crystal's structure and ground state.", "Another structure of this formula, one from the Materials Project in space group P6_3/m, lies 31 meV per atom below the crystal.", "The magnetic order is undecided, since a rougher run with opposed spins, which are slight within the atomic spheres, ended near or below parallel spins and wasn't followed up. DFT often gives a metal weak moments that the real one lacks, so this one's may not be real."]}, "run_times": {"this_property": ["HSE06 single point with band energies, 2 runs (14 atoms, 54 k-points, bands at 7 k-points, spin-polarised): 69 s to 2.6 min each on 16 vCPUs (Intel Xeon).", "PBEsol+U single point, 4 runs (14 atoms, 8 k-points, spin-polarised): 7 to 16 s each on 4 vCPUs, summing to 46 s.", "PBEsol+U search for the lowest filling of the orbitals (14 atoms, 8 k-points, spin-polarised, light settings): 44 s on 4 vCPUs (AMD EPYC).", "Together these used 66 vCPU-minutes."]}}